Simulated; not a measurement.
{"step": "Rh(C2H5)Cl2* → Rh(C2H4)Cl2* + H*", "face": "Rh(111)", "about": "Part of a network of reactions for the thermal atomic layer deposition of Rh on itself. The slab was cut from the crystal at rev-vdW-DF2's lattice (a = 3.811 Å), and is 6.6 Å thick, with its lowest 50% of atoms held. In rev-vdW-DF2's tests of this slab with Cl, CO and an adatom, a finer k-mesh than the energies' moved an energy of adsorption by up to 0.01 eV (0.6%), a wider cell (where the site was the same) by 0.04 eV (2.1%), and more held layers by 0.06 eV (3.0%), where the percentages are of those energies' mean size. The clean slab has no moment in rev-vdW-DF2, but r²SCAN+rVV10 has a magnetic state that is 3 meV an atom lower, which isn't used.", "method": "Plane-wave PAW DFT in our DFT code. rev-vdW-DF2 made the structures and vibrations, from starts that learned potentials proposed, and r²SCAN+rVV10, optB88-vdW and RPBE are single points on those structures. optB88-vdW is close kin to rev-vdW-DF2, so their agreement shows little, and RPBE has no dispersion, so it binds large fragments too weakly. A star marks what is adsorbed. Each fragment is alone in its cell on a clean face, where a film that grows is crowded and rough. Energies are electronic, with no zero-point energy unless they say so. The slab is Rh64, with its lowest 32 atoms held, in a cell of 1.01 nm² by 25 Å, with a dipole correction. Its k-mesh is 2×2 shifted for structures and 3×3 shifted for energies, which are extrapolated from a Gaussian smearing of 0.2 eV. Each energy had a search for lower electronic states. rev-vdW-DF2's also tested for a magnet, and the other methods have spin only where it found one. Wavenumbers are with the slab held still, so by the reduced mass the stretch of a bond to one of its atoms is too low, by up to about half where that atom is much the lighter. Reactants and products are each at their lowest found, and apart, from runs that aren't among those timed here. Atoms count as bonded within 1.22 times the sum of their covalent radii plus 0.1 Å, and hollows of different stacking aren't told apart.", "search": "The learned potential PET-MAD began 18 scans and 40 guesses with the bonds half made, and refined the lowest, which it also tried at 24 other places. Another learned potential climbed from 32 copies of the lowest tops. DFT tried 4 of the lowest paths, and a lower one may exist. Moves between sites and conformers are taken to be faster than the step. One calculator jumped between all these structures, which is the likely cause of any warning on its trajectory's energy.", "known_errors": ["Against 15 barriers of small molecules on Ru, Rh, Ir and NiAl, derived from measurements (three are those of functionals that match molecular beams, one of them RPBE), the mean absolute error was 0.41 eV (46% of the mean size) in rev-vdW-DF2, 0.50 (55%) in r²SCAN+rVV10, 0.35 (39%) in optB88-vdW and 0.16 (18%) in RPBE. On average rev-vdW-DF2 put the 7 from the gas 0.56 eV (77%) too low, the 5 splittings on the surface 0.29 eV (31%) too low and the 3 recombinations 0.28 eV (22%) too high. In rev-vdW-DF2, 29 differences between them of over 0.2 eV (0.87 on average) were 58% off, and 86% had the right sign. So rev-vdW-DF2 missed our pass mark (0.2 eV and 25%, with differences under 50% off and 85% right in sign). RPBE met it. Trends between faces are barely tested. No measured case had a halogen, a precursor or a large ligand, or was on Mo or a silicide.", "In all 26 whole reactions that were checked against tabulated enthalpies (of metal halides, carbonyls and RuO₄), all four methods put the way from the gaseous precursor to the film too far uphill, by a mean 1.6 to 1.9 eV a molecule (47% to 57% of the mean size). Their spread doesn't show this error, and how it's shared among the steps is unknown.", "A random 162 steps were searched again on PET-MAD alone, about three times as hard and from another seed. In rev-vdW-DF2 its top was over 0.1 eV lower (about 14% of a typical barrier) in 24, and that much higher in 11. Only 10 of the lower ones were converged saddles that lead to the products, and those were at most 0.5 eV lower.", "As a test of the program alone, VASP made r²SCAN+rVV10 single points on the same structures for 1099 steps of smaller fragments without spin. Its barriers differed from our DFT code's by a mean 0.004 eV (0.6% of their mean size), and by at most 0.03."], "outcome": "The top is a saddle that was converged on DFT's forces, with a negative curvature along its mode. DFT relaxations from its two sides gave the structures before and after it. Those could stop at 0.05 eV/Å, so either may be a shelf and no true minimum.", "top_above_the_reactants_eV": {"rev-vdW-DF2": 0.58, "r²SCAN+rVV10": 0.61, "optB88-vdW": 0.64, "RPBE": 0.79, "range": "0.21 eV, 32% of their mean size (0.06 eV without RPBE)"}, "reaction_energy_eV": {"rev-vdW-DF2": -0.38, "r²SCAN+rVV10": -0.41, "optB88-vdW": -0.34, "RPBE": -0.35, "range": "0.07 eV, 19% of their mean size (0.07 eV without RPBE)", "signs": "agree"}, "rates": {"about": "By transition-state theory, at kT/h over the highest in free energy of the top and the two sides, with no tunnelling, diffusion or count of equivalent paths. Where two fragments meet, a constant is per site, and is to be multiplied by both coverages. The adsorbate's atoms vibrate harmonically on a rigid slab, with imaginary modes and those under 50 cm⁻¹ raised to that, which understates the entropy of what is loosely bound.", "°C": [200, 300, 400], "forward": {"rev-vdW-DF2_zero_point_change_to_the_top_eV": -0.17, "rev-vdW-DF2_prefactor_over_the_top_at_300_°C_per_s": "4.0e+12", "log10_rate_constant_per_s": {"rev-vdW-DF2": [8.2, 9.0, 9.6], "r²SCAN+rVV10": [7.9, 8.7, 9.4], "optB88-vdW": [7.6, 8.5, 9.2], "RPBE": [5.9, 7.1, 8.0], "range": [2.3, 1.9, 1.6], "range_without_RPBE": [0.6, 0.5, 0.4]}}, "backward": {"rev-vdW-DF2_zero_point_change_to_the_top_eV": -0.08, "rev-vdW-DF2_prefactor_over_the_top_at_300_°C_per_s": "6.3e+12", "log10_rate_constant_per_s": {"rev-vdW-DF2": [3.4, 5.1, 6.3], "r²SCAN+rVV10": [2.8, 4.6, 5.8], "optB88-vdW": [3.2, 5.0, 6.2], "RPBE": [1.4, 3.4, 4.9], "range": [2.0, 1.7, 1.4], "range_without_RPBE": [0.6, 0.5, 0.5]}}}, "in_rev-vdW-DF2": {"apart": {"Rh(C2H5)Cl2*": "Rh to 3 Rh; Cl to 1 Rh; Cl to 3 Rh", "Rh(C2H4)Cl2*": "Rh to 3 Rh; Cl to 1 Rh; Cl to 2 Rh", "H*": "H to 3 Rh"}, "along_the_path": {"before": {"eV_against_the_top_on_the_structures_mesh": -0.46, "parting_C5–H6_Å": 1.12, "bonded": "Rh to 3 Rh; Cl to 1 Rh (×2)"}, "top": {"eV_against_the_top_on_the_structures_mesh": 0.0, "parting_C5–H6_Å": 1.52, "bonded": "Rh to 3 Rh; C to 1 Rh; H to 1 Rh; Cl to 1 Rh (×2)"}, "after": {"eV_against_the_top_on_the_structures_mesh": -0.61, "parting_C5–H6_Å": 2.6, "bonded": "Rh to 3 Rh; C to 1 Rh; H to 3 Rh; Cl to 1 Rh (×2)"}}, "at_the_top": {"bonds_to_the_slab_Å": {"Rh1–Rh(s)": [2.55, 2.6, 2.66], "C5–Rh(s)": [2.25], "H6–Rh(s)": [1.65], "Cl9–Rh(s)": [2.37], "Cl10–Rh(s)": [2.38]}, "own_bonds_Å": {"Rh1–C2": 2.05, "C2–C5": 1.49, "Rh1–Cl9": 2.47, "Rh1–Cl10": 2.4}, "bader_charge_e": -0.51, "bader_charges_e": {"Rh1": 0.36, "C2": -0.12, "C5": -0.12, "Cl9": -0.4, "Cl10": -0.41}, "work_function_eV": {"clean": 5.43, "with_it": 4.99}, "d_band_centre_of_the_bonded_atoms_when_clean_eV": -1.77, "largest_move_of_a_slab_atom_Å": 0.15, "wavenumbers_cm-1": "928i 44 57 72 77 96 141 160 185 205 210 216 234 320 411 465 538 760 932 989 1034 1104 1169 1335 1382 1745 2663 2905 2975 3000", "structure_Å": "Rh1 0.00 0.00 2.07; C2 -1.15 -1.56 2.74; H3 -0.59 -2.50 2.84; H4 -1.04 -0.95 3.68; C5 -2.58 -1.75 2.39; H6 -2.75 -2.83 1.34; H7 -3.04 -2.56 2.98; H8 -3.21 -0.85 2.50; Cl9 2.08 -1.29 2.38; Cl10 0.21 2.38 2.37; Rh(s) 1.27 0.63 -0.05; Rh(s) -0.10 -1.69 0.02; Rh(s) -1.47 0.65 0.02; Rh(s) -2.79 -1.69 0.15; Rh(s) 2.61 -1.70 0.11; Rh(s) -0.08 2.98 0.09"}}, "run_times": ["a search for a fragment's poses with the learned potential PET-MAD (74 atoms): 536 s on 16 vCPUs (AMD EPYC).", "a search for a step's saddles with the learned potential PET-MAD (74 atoms): 481 s on 16 vCPUs (Intel Xeon).", "rev-vdW-DF2 search for a saddle and its ends in our DFT code, with the learned potential PET-MAD choosing the steps, 2 runs (74 atoms): 363 to 1,525 s each on 16 vCPUs (AMD EPYC, Intel Xeon).", "rev-vdW-DF2 relaxation of a slab in our DFT code (64 atoms): 27 s on 16 vCPUs (AMD EPYC).", "rev-vdW-DF2 single point on a slab in our DFT code, with a search for lower electronic states, 3 runs (64 to 74 atoms): 18 to 533 s each on 16 vCPUs (AMD EPYC, Intel Xeon).", "r²SCAN+rVV10 single point on a slab in our DFT code, with a search for lower electronic states, 2 runs (64 to 74 atoms): 101 to 149 s each on 16 vCPUs (AMD EPYC).", "optB88-vdW single point on a slab in our DFT code, with a search for lower electronic states, 2 runs (64 to 74 atoms): 40 to 142 s each on 16 vCPUs (AMD EPYC, Intel Xeon).", "RPBE single point on a slab in our DFT code, with a search for lower electronic states, 2 runs (64 to 74 atoms): 29 to 56 s each on 16 vCPUs (AMD EPYC).", "searches for saddles and their ends with a learned potential, and not DFT (74 atoms): 21 s on one shared H100.", "rev-vdW-DF2 force constants of an adsorbate by finite differences in our DFT code, 2 runs (74 atoms): 479 to 634 s each on 16 vCPUs (AMD EPYC)."]}